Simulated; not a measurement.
{"formula": "AgNiPtO4", "space_group": "Imma", "property": "electric field gradients and quadrupole couplings", "method": {"name": "r²SCAN+U (U = 2.4 eV on Ni)", "program": "our DFT code", "known_error": "In our tests on 74 crystals, none a known magnet or with a U, 83 quadrupole couplings lay typically 10% from the measured ones, but small ones can be far off, and in four salts with nearly degenerate d orbitals Fe's Mössbauer splittings were mostly 1.6 to 3 times too large."}, "notes": ["The gradients are for atoms at rest. Vzz is the tensor's principal value of largest size. A coupling is the size of eQVzz/h, for the isotope's tabulated quadrupole moment Q (Stone, IAEA, INDC(NDS)-0833, 2021). A site's number counts its element's sites in the structure's order.", "Spin–orbit coupling is left out, which can move the gradients at and beside Pt. In our tests it moved some heavy elements' by next to nothing, and Bi's in Bi₂Se₃ by over half.", "The gradient at Ni is less sure than the known error says. In our repeats of gradients over 0.3 × 10²¹ V/m² that passed our other checks, our DFT code's and VASP's sizes differed by over a quarter at 17 of 48 sites of Ni and 12 of 44 of Ir, against 4% of all others.", "The gradients are those of the magnetic state, whose order, uneven filling of the orbitals or slight distortion can give a site a gradient or an asymmetry that the structure's symmetry forbids. Where it makes a site's atoms differ, the largest is given. An NQR line leaves out the hyperfine field of that order, which would split it.", "The remaining notes are on the crystal's structure and ground state.", "r²SCAN+U can choose the wrong magnetic order, or give one to a crystal that really has none."], "caution": "Some of these results are doubtful; see the notes after them.", "values": {"sites": {"Ag": {"Vzz_1e21_V_per_m2": 2.72, "asymmetry": 0.81}, "Ni": {"Vzz_1e21_V_per_m2": 1.76, "asymmetry": 0.88, "isotope": "61Ni", "quadrupole_coupling_size_MHz": 6.91, "highest_NQR_line_MHz": 3.87}, "Pt": {"Vzz_1e21_V_per_m2": null}, "O1": {"Vzz_1e21_V_per_m2": 5.12, "asymmetry": 0.11, "Vzz_axis": "towards a neighbouring Pt", "isotope": "17O", "quadrupole_coupling_size_MHz": 3.17, "highest_NQR_line_MHz": 0.948}, "O2": {"Vzz_1e21_V_per_m2": -8.94, "asymmetry": 0.72, "Vzz_axis": "towards a neighbouring Ni", "isotope": "17O", "quadrupole_coupling_size_MHz": 5.53, "highest_NQR_line_MHz": 1.53}}}, "structure": {"cell": {"a": 5.911, "b": 6.299, "c": 8.957}, "sites": [["Ag", "4e", 0, 0.25, 0.6533], ["Ni", "4c", 0.25, 0.25, 0.25], ["Pt", "4a", 0, 0, 0], ["O", "8h", 0, 0.0465, 0.222], ["O", "8i", 0.2163, 0.25, 0.0129]], "relaxed_in": "r²SCAN+U (U = 2.4 eV on Ni)", "starting_structure": "a calculated one from the Alexandria database"}, "ground_state": {"method": "r²SCAN+U", "program": "our DFT code", "energy_above_hull_meV_per_atom": 24, "magnetic_order": "ferromagnetic"}, "notes_on_the_results": {"notes": ["In 10²¹ V/m², Vzz comes out as −8.11 (asymmetry 0.60) at Pt. That isn't given as a value, since it's what is left of large parts that cancel, on which our codes have disagreed.", "By Löwdin's projections, O1's p orbital along the axis of Vzz holds 1.58 electrons, and the two across it 1.71 each on average; O2's p orbital along the axis of Vzz holds 1.81 electrons, and the two across it 1.58 each on average. These counts move charge from anions to cations, so they compare only between sites with like neighbours, and to about 0.03 electron. In our tests such counts followed large changes of a gradient, but not always those of about 10%.", "At Ag and Ni, a coarser mesh of k-points may change the gradient by up to a quarter, or by 0.04 × 10²¹ V/m² where it is small.", "Where the asymmetry is near 1, Vzz's sign and axis say little.", "The remaining notes are on the crystal's structure and ground state.", "The electrons with a U may settle in several states, and this is the lowest that a search found in this cell.", "The crystal comes out as a metal with its U, which suits insulators: a U favours moments, and an order of charges or orbitals that would open a gap can be missed."]}, "run_times": {"this_property": ["Our DFT code, r²SCAN+U single point with electric field gradients, 2 runs (14 atoms, spin-polarised): 40 s (576 k-points) and 70 s (1,152 k-points) on 16 vCPUs (AMD EPYC).", "Our DFT code, r²SCAN+U single point (14 atoms, 576 k-points, spin-polarised): 47 s on 16 vCPUs (AMD EPYC).", "Together these used 42 vCPU-minutes."]}}